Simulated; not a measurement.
{"formula": "Ba2BiUS6", "space_group": "C2/m", "property": "orbital make-up of the electronic states", "method": {"name": "r²SCAN+rVV10, with Löwdin's projections of the states", "program": "our DFT code", "known_error": "In our tests on 61 crystals, our DFT code and VASP agreed within 0.05 eV on a centre and 1 point on a share nine times in ten, but another choice of orbitals often changes a share by 10 to 60% of itself, and typically moves a centre by 0.1 eV, or by 0.3 for an early metal's d and 0.7 for a metal's p."}, "notes": ["Our DFT code projects the states on free atoms' orbitals, made orthogonal by Löwdin's method, and our own script averages over energy, so counts and shares are approximate.", "A shell's centre is the mean energy of the middle 80% of its filled states, over all its element's atoms, and its marks are the means around their 10% and 90% points. Its count includes its share of the bonds, so a formally empty shell has one too.", "Energies are from the valence-band top, and states are counted down to −12 eV, or −17 for Ba 5p, Bi 6s, Bi 6p, U 6d and S 3p. A shell may have gaps between its marks, so its centre is a mean and needn't be a level. Weight in a distant band can pull a mark far out, and the centre too.", "In reality the 5f states of U are much changed by spin–orbit coupling and by correlation, which are left out, so their figures are only a rough guide.", "The shares of the highest filled and the lowest empty state are means over any states that are degenerate with them. Those within 0.3 eV can differ, since a flatter band nearby can outweigh that state.", "The rest of the states lies in shells that aren't named, such as most elements' outer s, or in no orbital, as between the atoms. Most metals' empty p shells aren't projected on, so their neighbours' counts and shares take in part of that weight.", "The empty d shell of Ba is projected on for the shares, and not for the counts.", "The d shells of Ba and U are wide enough to take in part of the neighbours' states, so their weight in the filled states can be too high.", "These states are calculated without spin–orbit coupling, which would split Ba 5p and Bi 6p, and could mix or swap the make-up of the band edges.", "The remaining notes are on the crystal's structure and ground state.", "A partly filled 5f shell has several states in r²SCAN, and a calculation can end in one that is up to 0.1 eV per atom above the lowest, with another gap and another ranking of the magnetic orders.", "The ground state's moments on uranium are the spins alone, without the orbital moments that spin–orbit coupling brings. The real moments on uranium, and their order, may be quite different, or they may vanish.", "r²SCAN puts the filled 5f levels of uranium too high and the empty ones too low, so the real gap may be much wider than r²SCAN's.", "The ground state's two gaps alone don't show whether spin–orbit coupling has inverted the bands.", "With spin–orbit coupling a gap in r²SCAN+rVV10 is usually too narrow, unless the bands are inverted, so it needn't be nearer the real one than the gap without.", "r²SCAN+rVV10 can choose the wrong magnetic order, or give one to a crystal that really has none."], "structure": {"cell": {"a": 12.638, "b": 7.25, "c": 7.485, "beta": 125.57}, "sites": [["Ba", "4i", 0.2495, 0, 0.7356], ["Bi", "2a", 0, 0, 0], ["U", "2d", 0, 0.5, 0.5], ["S", "4i", 0.2588, 0, 0.1608], ["S", "8j", 0.0561, 0.2543, 0.315]], "relaxed_in": "r²SCAN+rVV10", "starting_structure": "a calculated one from the Alexandria database"}, "values": {"filled_shells": {"Ba 5p": {"electrons_per_atom": 6.0, "centre_eV": -12.46, "lower_mark_eV": -13.0, "upper_mark_eV": -11.5}, "Bi 6s": {"electrons_per_atom": 1.9, "centre_eV": -10.05, "lower_mark_eV": -13.5, "upper_mark_eV": -2.4}, "Bi 6p": {"electrons_per_atom": 2.2, "centre_eV": null, "lower_mark_eV": null, "upper_mark_eV": -2.8}, "U 6d": {"electrons_per_atom": 2.8, "centre_eV": null, "lower_mark_eV": null, "upper_mark_eV": -1.9}, "U 5f": {"electrons_per_atom": 2.9, "centre_eV": -0.87, "lower_mark_eV": -2.3, "upper_mark_eV": 0.0}, "S 3p": {"electrons_per_atom": 4.8, "centre_eV": -1.96, "lower_mark_eV": -3.8, "upper_mark_eV": -0.8}}, "shares_within_0.3_eV_of_the_valence_band_top_percent": {"U 5f": 99}, "shares_within_0.3_eV_of_the_conduction_band_bottom_percent": {"U 5f": 70, "S 3p": 13, "Bi 6p": 8, "U 6d": 1, "Ba 5d": 1, "the rest": 6}, "shares_of_the_highest_filled_state_percent": {"U 5f": 99}, "shares_of_the_lowest_empty_state_percent": {"U 5f": 69, "Bi 6p": 10, "S 3p": 10, "U 6d": 2, "Ba 5d": 2, "the rest": 6}}, "ground_state": {"method": "r²SCAN+rVV10", "program": "our DFT code", "energy_above_hull_meV_per_atom": 0, "magnetic_order": "antiferromagnetic"}, "notes_on_the_results": {"notes": ["Part of Bi 6p lies far down, among the s bands, which pull its lower mark down to −11.9 eV, and can pull its centre too, which comes out at −4.99 eV, so neither is given as a value.", "Part of U 6d lies far down, among the s bands, which pull its lower mark down to −12.3 eV, and can pull its centre too, which comes out at −4.58 eV, so neither is given as a value.", "The highest energy at which Ba 5p holds most of the states is −12.16 eV, and the next band begins 0.10 eV above that."]}, "run_times": {"this_property": ["Our DFT code, r²SCAN+rVV10 single point with density of states, 2 runs (20 atoms, 48 k-points, 405-point k-mesh for the density of states, spin-polarised): 65 s to 2.8 min each on 16 vCPUs.", "Of these, the runs added for the analysis of the shells (methods run: r²SCAN+rVV10) used 45 vCPU-minutes.", "Of these, the runs added for the analysis of the band edges (methods run: r²SCAN+rVV10) used 17 vCPU-minutes.", "A calculation may also rest on runs that weren't added for it."]}}